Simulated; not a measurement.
{"formula": "YPd3Au3", "space_group": "R-3", "property": "Bader charges", "method": {"name": "r²SCAN, with Bader's analysis of the density", "program": "our DFT code", "known_error": "In our tests on over 100 crystals, our DFT code's and VASP's mean charges of an element differed by 0.01 e in the median, and by about 0.3 e at most, in perchlorates, where our DFT code's match a calculation with all the electrons."}, "notes": ["A Bader charge is not an oxidation state: in a salt it's usually smaller, and in an alloy it also counts how the atoms share the space.", "Our own script averages the atoms' charges, and gives any maximum of the density on a bond between two like atoms of a non-metal or metalloid to those atoms.", "Electrons between the atoms, as in an electride, count as an atom's unless the density has a maximum there.", "The values leave out spin–orbit coupling."], "structure": {"cell": {"a": 7.686, "c": 14.408}, "sites": [["Y", "6c", 0, 0, 0.2394], ["Pd", "18f", 0.0433, 0.2392, 0.9218], ["Au", "18f", 0.0354, 0.2384, 0.4193]], "relaxed_in": "r²SCAN", "starting_structure": "a calculated one from the Alexandria database"}, "values": {"mean_charges_e": {"Y": 1.81, "Pd": -0.24, "Au": -0.36}, "mean_basin_volumes_Å3": {"Y": 13.3, "Pd": 17.1, "Au": 19.4}}, "ground_state": {"method": "r²SCAN", "program": "our DFT code", "energy_above_hull_meV_per_atom": 59, "magnetic_order": "none"}, "run_times": {"this_property": ["Our DFT code, r²SCAN single point with Bader charges (14 atoms, 400 k-points): 23 s on 16 vCPUs (Intel Xeon)."]}}